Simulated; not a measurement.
{"formula": "Sc2MoO6", "space_group": "P4_2/mnm", "property": "Bader charges", "method": {"name": "r²SCAN, with Bader's analysis of the density", "program": "our DFT code", "known_error": "In our tests on over 100 crystals, our DFT code's and VASP's mean charges of an element differed by 0.01 e in the median, and by about 0.3 e at most, in perchlorates, where our DFT code's match a calculation with all the electrons."}, "notes": ["A Bader charge is not an oxidation state: in a salt it's usually smaller, and in an alloy it also counts how the atoms share the space.", "Our own script averages the atoms' charges, and gives any maximum of the density on a bond between two like atoms of a non-metal or metalloid to those atoms.", "The remaining notes are on the crystal's structure and ground state.", "The gap in r²SCAN is typically 20 to 30% too narrow, by our tests."], "values": {"mean_charges_e": {"Sc": 2.14, "Mo": 2.93, "O": -1.2}, "mean_basin_volumes_Å3": {"Sc": 8.4, "Mo": 8.4, "O": 13.3}}, "structure": {"cell": {"a": 4.752, "c": 9.309}, "sites": [["Sc", "4e", 0, 0, 0.3333], ["Mo", "2a", 0, 0, 0], ["O", "4f", 0.2875, 0.2875, 0], ["O", "8j", 0.3101, 0.3101, 0.3472]], "relaxed_in": "r²SCAN", "starting_structure": "a calculated one from the Alexandria database"}, "ground_state": {"method": "r²SCAN", "program": "our DFT code", "energy_above_hull_meV_per_atom": 50, "magnetic_order": "none"}, "run_times": {"this_property": ["Our DFT code, r²SCAN single point with Bader charges (18 atoms, 192 k-points): 18 s on 4 vCPUs (AMD EPYC)."]}}